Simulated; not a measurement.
{"series": "Core levels after a step on several surfaces: AlMe₂Cl monomer binds at X–H and loses Me as CH₄", "what_changes": "the surface", "about": "These values are gathered from the members' own records, and the series may have further members that aren't given here. A pair of members is compared in the methods that have both. The methods disagree on it if two put it in opposite orders, each by more than any stated margin, and it's otherwise too close to tell if one is within that margin. Signs are counted likewise. A percentage is null where the mean size is within the margin. Agreement between methods doesn't show that they're right.", "quantities": [{"quantity": "Al 2p3/2 binding energy from the clean face's vacuum level, in eV", "methods_and_checks": ["Plane-wave PAW DFT in VASP 6.6.1, as the difference of total energies with and without a core hole, corrected on a surface for the hole's periodic images. Each functional takes the same structure, which r²SCAN+rVV10 in our DFT code relaxed, mostly from a learned potential's proposal. Each element's binding energies are tied to one measured line, so the functionals' agreement on their size shows little, and it's their changes between members that test them. The runs have a frozen core, and on our test molecules r²SCAN's 2p shifts of Al, Si, P and S were on average 6 to 7% larger than all-electron PySCF's, by up to 0.6 eV, and some metals' were off by as large a share or more. A small shift whose initial- and final-state parts nearly cancel can be off by a larger one. A member with unlike atoms of an element gives the sort that its note names. Unless the quantity names an element, that atom can be of another element from one member to the next, as the one that binds comes first. Outside metals each face has its own zero, its vacuum level, so a change of binding energy between faces includes that of their potentials, and spectra wouldn't show it as it stands. Members can differ in their site and coverage, and their own records have the known errors."], "members": [{"member": "AlN(10-10), with one NH₂ on each top Al and one H on each top N", "note": "2p3/2 of Al in CH3AlCl, bonded to C and Cl, and to 2 N of the surface; its sort is unchecked against measurements", "r²SCAN": 78.03, "HSE06": 77.97, "PBEsol": 77.81}, {"member": "amorphous Ta₂O₅ with 4.7 OH per nm²", "note": "2p3/2 of Al in CH3AlCl, bonded to C and Cl, and to 3 O of the surface; its own record has a doubt; its sort is unchecked against measurements", "r²SCAN": 78.5, "HSE06": 78.48, "PBEsol": 78.29}, {"member": "hydroxylated hexagonal La₂O₃(0001), with 10.0 OH per nm²", "note": "2p3/2 of Al in CH3AlCl, bonded to C and Cl, and to 2 O of the surface; its own record has a doubt; its sort is unchecked against measurements. Its energy was slow to settle, as La₂O₃'s is without a hole too.", "r²SCAN": 77.19, "HSE06": 77.15, "PBEsol": 77.04}, {"member": "hydroxylated monoclinic HfO₂(001), with 7.6 bridging OH per nm²", "note": "2p3/2 of Al in CH3AlCl, bonded to C and Cl, and to 3 O of the surface; its sort is unchecked against measurements", "r²SCAN": 78.6, "HSE06": 78.57, "PBEsol": 78.41}, {"member": "hydroxylated monoclinic ZrO₂(-111), with 4.5 bridging OH per nm²", "note": "2p3/2 of Al in CH3AlCl, bonded to C and Cl, and to 2 O of the surface; its sort is unchecked against measurements", "r²SCAN": 78.04, "HSE06": 77.99, "PBEsol": 77.91}, {"member": "hydroxylated monoclinic ZrO₂(001), with 7.5 bridging OH per nm²", "note": "2p3/2 of Al in CH3AlCl, bonded to C and Cl, and to 3 O of the surface; its sort is unchecked against measurements", "r²SCAN": 78.45, "HSE06": 78.43, "PBEsol": 78.27}, {"member": "hydroxylated α-Al₂O₃(0001), with 15.3 bridging OH per nm²", "note": "2p3/2 of Al in CH3AlCl, bonded to C and Cl, and to 3 O of the surface; its sort is unchecked against measurements", "r²SCAN": 77.8, "HSE06": 77.73, "PBEsol": 77.62}, {"member": "α-cristobalite SiO₂(101) with 4.9 single silanols per nm²", "note": "2p3/2 of Al in CH3AlCl, bonded to C and Cl, and to 2 O of the surface; its sort is unchecked against measurements", "r²SCAN": 80.03, "HSE06": 80.0, "PBEsol": 79.85}, {"member": "β-Si₃N₄(0001) with 6.0 NH₂ and 6.0 NH per nm²", "note": "2p3/2 of Al in CH3AlCl, bonded to C and Cl, and to 3 N of the surface; its sort is unchecked against measurements", "r²SCAN": 77.58, "HSE06": 77.52, "PBEsol": 77.39}], "agreement": {"margin": 0.1, "all methods": {"on_each_member's_sign": {"agree": 9, "disagree": 0}, "on_each_pair's_order": {"agree": 33, "disagree": 0, "too_close_to_tell": 3}}, "HSE06 against r²SCAN": {"on_each_member's_sign": {"agree": 9, "disagree": 0}, "on_each_pair's_order": {"agree": 33, "disagree": 0, "too_close_to_tell": 3}, "mean_difference": -0.0422, "mean_absolute_difference_as_percent_of_the_mean_size": 0.1, "mean_absolute_difference_in_changes_between_members_as_percent_of_their_mean_size": 2.5}, "PBEsol against r²SCAN": {"on_each_member's_sign": {"agree": 9, "disagree": 0}, "on_each_pair's_order": {"agree": 33, "disagree": 0, "too_close_to_tell": 3}, "mean_difference": -0.181, "mean_absolute_difference_as_percent_of_the_mean_size": 0.2, "mean_absolute_difference_in_changes_between_members_as_percent_of_their_mean_size": 3.5}}}, {"quantity": "Cl 2p3/2 binding energy from the clean face's vacuum level, in eV", "methods_and_checks": ["Plane-wave PAW DFT in VASP 6.6.1, as the difference of total energies with and without a core hole, corrected on a surface for the hole's periodic images. Each functional takes the same structure, which r²SCAN+rVV10 in our DFT code relaxed, mostly from a learned potential's proposal. Each element's binding energies are tied to one measured line, so the functionals' agreement on their size shows little, and it's their changes between members that test them. The runs have a frozen core, and on our test molecules r²SCAN's 2p shifts of Al, Si, P and S were on average 6 to 7% larger than all-electron PySCF's, by up to 0.6 eV, and some metals' were off by as large a share or more. A small shift whose initial- and final-state parts nearly cancel can be off by a larger one. A member with unlike atoms of an element gives the sort that its note names. Unless the quantity names an element, that atom can be of another element from one member to the next, as the one that binds comes first. Outside metals each face has its own zero, its vacuum level, so a change of binding energy between faces includes that of their potentials, and spectra wouldn't show it as it stands. Members can differ in their site and coverage, and their own records have the known errors."], "members": [{"member": "AlN(10-10), with one NH₂ on each top Al and one H on each top N", "note": "2p3/2 of Cl in CH3AlCl, bonded to Al; its sort is unchecked against measurements", "r²SCAN": 203.27, "HSE06": 203.23, "PBEsol": 203.25}, {"member": "amorphous Ta₂O₅ with 4.7 OH per nm²", "note": "2p3/2 of Cl in CH3AlCl, bonded to Al; its own record has a doubt; its sort is unchecked against measurements", "r²SCAN": 203.07, "HSE06": 203.07, "PBEsol": 203.09}, {"member": "hydroxylated hexagonal La₂O₃(0001), with 10.0 OH per nm²", "note": "2p3/2 of Cl in CH3AlCl, bonded to Al, and to La of the surface; its own record has a doubt; its sort is unchecked against measurements. Its energy was slow to settle, as La₂O₃'s is without a hole too.", "r²SCAN": 202.97, "HSE06": 202.95, "PBEsol": 202.97}, {"member": "hydroxylated monoclinic HfO₂(001), with 7.6 bridging OH per nm²", "note": "2p3/2 of Cl in CH3AlCl, bonded to Al, and to Hf of the surface; its sort is unchecked against measurements", "r²SCAN": 203.63, "HSE06": 203.63, "PBEsol": 203.66}, {"member": "hydroxylated monoclinic ZrO₂(-111), with 4.5 bridging OH per nm²", "note": "2p3/2 of Cl in CH3AlCl, bonded to Al, and to Zr of the surface; its sort is unchecked against measurements", "r²SCAN": 204.01, "HSE06": 204.01, "PBEsol": 204.01}, {"member": "hydroxylated monoclinic ZrO₂(001), with 7.5 bridging OH per nm²", "note": "2p3/2 of Cl in CH3AlCl, bonded to Al, and to Zr of the surface; its sort is unchecked against measurements", "r²SCAN": 203.41, "HSE06": 203.42, "PBEsol": 203.44}, {"member": "hydroxylated α-Al₂O₃(0001), with 15.3 bridging OH per nm²", "note": "2p3/2 of Cl in CH3AlCl, bonded to Al; its sort is unchecked against measurements", "r²SCAN": 202.02, "HSE06": 201.96, "PBEsol": 202.11}, {"member": "α-cristobalite SiO₂(101) with 4.9 single silanols per nm²", "note": "2p3/2 of Cl in CH3AlCl, bonded to Al; its sort is unchecked against measurements", "r²SCAN": 204.86, "HSE06": 204.85, "PBEsol": 204.88}, {"member": "β-Si₃N₄(0001) with 6.0 NH₂ and 6.0 NH per nm²", "note": "2p3/2 of Cl in CH3AlCl, bonded to Al; its sort is unchecked against measurements", "r²SCAN": 202.64, "HSE06": 202.6, "PBEsol": 202.68}], "agreement": {"margin": 0.1, "all methods": {"on_each_member's_sign": {"agree": 9, "disagree": 0}, "on_each_pair's_order": {"agree": 35, "disagree": 0, "too_close_to_tell": 1}}, "HSE06 against r²SCAN": {"on_each_member's_sign": {"agree": 9, "disagree": 0}, "on_each_pair's_order": {"agree": 35, "disagree": 0, "too_close_to_tell": 1}, "mean_difference": -0.0178, "mean_absolute_difference_as_percent_of_the_mean_size": 0.0, "mean_absolute_difference_in_changes_between_members_as_percent_of_their_mean_size": 2.9}, "PBEsol against r²SCAN": {"on_each_member's_sign": {"agree": 9, "disagree": 0}, "on_each_pair's_order": {"agree": 35, "disagree": 0, "too_close_to_tell": 1}, "mean_difference": 0.0233, "mean_absolute_difference_as_percent_of_the_mean_size": 0.0, "mean_absolute_difference_in_changes_between_members_as_percent_of_their_mean_size": 3.7}}}, {"quantity": "C 1s binding energy from the clean face's vacuum level, in eV", "methods_and_checks": ["Plane-wave PAW DFT in VASP 6.6.1, as the difference of total energies with and without a core hole, corrected on a surface for the hole's periodic images. Each functional takes the same structure, which r²SCAN+rVV10 in our DFT code relaxed, mostly from a learned potential's proposal. Each element's binding energies are tied to one measured line, so the functionals' agreement on their size shows little, and it's their changes between members that test them. The runs have a frozen core, and on our test molecules r²SCAN's 2p shifts of Al, Si, P and S were on average 6 to 7% larger than all-electron PySCF's, by up to 0.6 eV, and some metals' were off by as large a share or more. A small shift whose initial- and final-state parts nearly cancel can be off by a larger one. A member with unlike atoms of an element gives the sort that its note names. Unless the quantity names an element, that atom can be of another element from one member to the next, as the one that binds comes first. Outside metals each face has its own zero, its vacuum level, so a change of binding energy between faces includes that of their potentials, and spectra wouldn't show it as it stands. Members can differ in their site and coverage, and their own records have the known errors."], "members": [{"member": "AlN(10-10), with one NH₂ on each top Al and one H on each top N", "note": "1s of C in CH3AlCl, bonded to 3 H and Al; its sort is unchecked against measurements", "r²SCAN": 287.86, "HSE06": 287.9, "PBEsol": 287.9}, {"member": "amorphous Ta₂O₅ with 4.7 OH per nm²", "note": "1s of C in CH3AlCl, bonded to 3 H and Al; its own record has a doubt; its sort is unchecked against measurements", "r²SCAN": 287.56, "HSE06": 287.64, "PBEsol": 287.68}, {"member": "hydroxylated hexagonal La₂O₃(0001), with 10.0 OH per nm²", "note": "1s of C in CH3AlCl, bonded to 3 H and Al; its own record has a doubt; its sort is unchecked against measurements. Its energy was slow to settle, as La₂O₃'s is without a hole too.", "r²SCAN": 287.54, "HSE06": 287.59, "PBEsol": 287.62}, {"member": "hydroxylated monoclinic HfO₂(001), with 7.6 bridging OH per nm²", "note": "1s of C in CH3AlCl, bonded to 3 H and Al; its sort is unchecked against measurements", "r²SCAN": 288.06, "HSE06": 288.13, "PBEsol": 288.17}, {"member": "hydroxylated monoclinic ZrO₂(-111), with 4.5 bridging OH per nm²", "note": "1s of C in CH3AlCl, bonded to 3 H and Al; its sort is unchecked against measurements", "r²SCAN": 288.2, "HSE06": 288.24, "PBEsol": 288.28}, {"member": "hydroxylated monoclinic ZrO₂(001), with 7.5 bridging OH per nm²", "note": "1s of C in CH3AlCl, bonded to 3 H and Al; its sort is unchecked against measurements", "r²SCAN": 287.94, "HSE06": 288.02, "PBEsol": 288.05}, {"member": "hydroxylated α-Al₂O₃(0001), with 15.3 bridging OH per nm²", "note": "1s of C in CH3AlCl, bonded to 3 H and Al; its sort is unchecked against measurements", "r²SCAN": 287.21, "HSE06": 287.23, "PBEsol": 287.34}, {"member": "α-cristobalite SiO₂(101) with 4.9 single silanols per nm²", "note": "1s of C in CH3AlCl, bonded to 3 H and Al; its sort is unchecked against measurements", "r²SCAN": 289.27, "HSE06": 289.31, "PBEsol": 289.35}, {"member": "β-Si₃N₄(0001) with 6.0 NH₂ and 6.0 NH per nm²", "note": "1s of C in CH3AlCl, bonded to 3 H and Al; its sort is unchecked against measurements", "r²SCAN": 287.33, "HSE06": 287.36, "PBEsol": 287.44}], "agreement": {"margin": 0.1, "all methods": {"on_each_member's_sign": {"agree": 9, "disagree": 0}, "on_each_pair's_order": {"agree": 33, "disagree": 0, "too_close_to_tell": 3}}, "HSE06 against r²SCAN": {"on_each_member's_sign": {"agree": 9, "disagree": 0}, "on_each_pair's_order": {"agree": 34, "disagree": 0, "too_close_to_tell": 2}, "mean_difference": 0.05, "mean_absolute_difference_as_percent_of_the_mean_size": 0.0, "mean_absolute_difference_in_changes_between_members_as_percent_of_their_mean_size": 3.7}, "PBEsol against r²SCAN": {"on_each_member's_sign": {"agree": 9, "disagree": 0}, "on_each_pair's_order": {"agree": 33, "disagree": 0, "too_close_to_tell": 3}, "mean_difference": 0.0956, "mean_absolute_difference_as_percent_of_the_mean_size": 0.0, "mean_absolute_difference_in_changes_between_members_as_percent_of_their_mean_size": 4.6}}}, {"quantity": "shift from the substrate's own line, of a surface atom that the species has changed, in eV", "methods_and_checks": ["Plane-wave PAW DFT in VASP 6.6.1, as the difference of total energies with and without a core hole, corrected on a surface for the hole's periodic images. Each functional takes the same structure, which r²SCAN+rVV10 in our DFT code relaxed, mostly from a learned potential's proposal. Each element's binding energies are tied to one measured line, so the functionals' agreement on their size shows little, and it's their changes between members that test them. The runs have a frozen core, and on our test molecules r²SCAN's 2p shifts of Al, Si, P and S were on average 6 to 7% larger than all-electron PySCF's, by up to 0.6 eV, and some metals' were off by as large a share or more. A small shift whose initial- and final-state parts nearly cancel can be off by a larger one. A member with unlike atoms of an element gives the sort that its note names. Unless the quantity names an element, that atom can be of another element from one member to the next, as the one that binds comes first. Outside metals each face has its own zero, its vacuum level, so a change of binding energy between faces includes that of their potentials, and spectra wouldn't show it as it stands. Members can differ in their site and coverage, and their own records have the known errors."], "members": [{"member": "AlN(10-10), with one NH₂ on each top Al and one H on each top N", "note": "1s of surface N bonded to 3 Al, and to Al of the species; its sort is unchecked against measurements", "r²SCAN": 0.2, "HSE06": 0.2, "PBEsol": 0.19}, {"member": "amorphous Ta₂O₅ with 4.7 OH per nm²", "note": "1s of surface O bonded to 2 Ta, and to Al of the species; its own record has a doubt; its sort is unchecked against measurements", "r²SCAN": 0.02, "HSE06": -0.01, "PBEsol": -0.01}, {"member": "hydroxylated hexagonal La₂O₃(0001), with 10.0 OH per nm²", "note": "1s of surface O bonded to 3 La, and to Al of the species; its own record has a doubt; its sort is unchecked against measurements. Its energy was slow to settle, as La₂O₃'s is without a hole too.", "r²SCAN": 0.82, "HSE06": 0.86, "PBEsol": 0.72}, {"member": "hydroxylated monoclinic HfO₂(001), with 7.6 bridging OH per nm²", "note": "1s of surface O bonded to 2 Hf, and to Al of the species; the mean of 1 at -0.04 and 1 at 0.40 in r²SCAN; its sort is unchecked against measurements", "r²SCAN": 0.18, "HSE06": 0.17, "PBEsol": 0.16}, {"member": "hydroxylated monoclinic ZrO₂(-111), with 4.5 bridging OH per nm²", "note": "3d5/2 of surface Zr bonded to 6 O, and to Cl of the species; its sort is unchecked against measurements", "r²SCAN": 0.41, "HSE06": 0.44, "PBEsol": 0.38}, {"member": "hydroxylated monoclinic ZrO₂(001), with 7.5 bridging OH per nm²", "note": "1s of surface O bonded to 2 Zr, and to Al of the species; the mean of 1 at 0.01 and 1 at 0.44 in r²SCAN; its sort is unchecked against measurements", "r²SCAN": 0.22, "HSE06": 0.22, "PBEsol": 0.2}, {"member": "hydroxylated α-Al₂O₃(0001), with 15.3 bridging OH per nm²", "note": "1s of surface O bonded to 2 Al, and to Al of the species; its sort is unchecked against measurements", "r²SCAN": -0.23, "HSE06": -0.23, "PBEsol": -0.23}, {"member": "α-cristobalite SiO₂(101) with 4.9 single silanols per nm²", "note": "1s of surface O bonded to Si, and to Al of the species; its sort is unchecked against measurements", "r²SCAN": -1.09, "HSE06": -1.12, "PBEsol": -1.05}, {"member": "β-Si₃N₄(0001) with 6.0 NH₂ and 6.0 NH per nm²", "note": "1s of surface N bonded to 2 Si, and to Al of the species; its sort is unchecked against measurements", "r²SCAN": -0.46, "HSE06": -0.45, "PBEsol": -0.43}], "agreement": {"margin": 0.1, "all methods": {"on_each_member's_sign": {"agree": 8, "disagree": 0, "too_close_to_tell": 1}, "on_each_pair's_order": {"agree": 33, "disagree": 0, "too_close_to_tell": 3}}, "HSE06 against r²SCAN": {"on_each_member's_sign": {"agree": 8, "disagree": 0, "too_close_to_tell": 1}, "on_each_pair's_order": {"agree": 33, "disagree": 0, "too_close_to_tell": 3}, "mean_difference": 0.00111, "mean_absolute_difference_as_percent_of_the_mean_size": 4.1, "mean_absolute_difference_in_changes_between_members_as_percent_of_their_mean_size": 4.4}, "PBEsol against r²SCAN": {"on_each_member's_sign": {"agree": 8, "disagree": 0, "too_close_to_tell": 1}, "on_each_pair's_order": {"agree": 33, "disagree": 0, "too_close_to_tell": 3}, "mean_difference": -0.0156, "mean_absolute_difference_as_percent_of_the_mean_size": 7.7, "mean_absolute_difference_in_changes_between_members_as_percent_of_their_mean_size": 7.1}}}]}